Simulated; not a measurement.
{"formula": "V4CTe5", "space_group": "C2/m", "property": "altermagnetism and spin splitting", "method": {"name": "r²SCAN+rVV10", "program": "dft", "known_error": "Its classing of a given order agreed with a second analysis for all 137 antiferromagnets in our tests, so it is as sure as the calculated order and structure."}, "notes": ["The values leave out spin–orbit coupling.", "The remaining notes are on the crystal's structure and ground state.", "r²SCAN+rVV10 can give a metal moments that are too large, or that the real one lacks, and can choose the wrong order."], "values": {"is_altermagnet": false, "largest_spin_moment_within_a_sphere_μB": 1.31}, "structure": {"cell": {"a": 17.02, "b": 3.432, "c": 7.448, "beta": 102.99}, "sites": [["V", "4i", 0.1171, 0, 0.0607], ["V", "4i", 0.4992, 0, 0.1811], ["C", "2a", 0, 0, 0], ["Te", "2c", 0, 0, 0.5], ["Te", "4i", 0.3387, 0, 0.1681], ["Te", "4i", 0.342, 0, 0.6649]], "relaxed_in": "r²SCAN+rVV10", "starting_structure": "a calculated one from the Alexandria database"}, "ground_state": {"method": "r²SCAN+rVV10", "program": "dft", "energy_above_hull_meV_per_atom": 183, "magnetic_order": "antiferromagnetic"}, "notes_on_the_results": {"notes": ["In the calculated order, spins are opposed in all of the V2–V2 pairs at 2.70 Å and in none at 3.43 Å. An element's sites are numbered as they come in the structure. The real crystal's pattern can be another.", "It isn't an altermagnet, since a translation takes one spin's atoms to the other's, which makes the two spins' bands the same at every k-point. None of the orders that were searched is one."]}}